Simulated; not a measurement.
{"formula": "Ca3Au2Ge4", "space_group": "C2/m", "property": "plasma frequency and Fermi velocity", "method": {"name": "r²SCAN", "program": "The DFT code and BoltzTraP2 26.3.1", "known_error": "In our tests on 28 metals, its plasma frequencies missed the measured ones by 13% in the median and were mostly too high, most of all in the magnets Fe and FeSn, at 1.7 and 2.6 times the measured."}, "notes": ["BoltzTraP2 interpolated the bands from 2023 irreducible k-points. The sums over the Fermi surface are at 300 K, without spin–orbit coupling. The plasma frequency is Drude's, unscreened. All electrons are taken to have one mean free path λ, which isn't calculated. Correlations that make electrons heavier are left out."], "structure": {"cell": {"a": 11.35, "b": 4.304, "c": 8.574, "beta": 101.13}, "sites": [["Ca", "2a", 0, 0, 0], ["Ca", "4i", 0.3333, 0, 0.3335], ["Au", "4i", 0.3912, 0, 0.7198], ["Ge", "4i", 0.0535, 0, 0.3908], ["Ge", "4i", 0.2805, 0, 0.9435]], "relaxed_in": "r²SCAN", "starting_structure": "a calculated one from the Alexandria database"}, "values": {"plasma_frequency_eV": 3.35, "rms_fermi_velocity_1e5_m_per_s": 5.02, "resistivity_times_mean_free_path_1e-16_ohm_m2": 23.4, "lowest_plasma_frequency_eV": 2.28, "highest_plasma_frequency_eV": 4.28, "resistivity_times_mean_free_path_along_best_axis_1e-16_ohm_m2": 14.8, "resistivity_times_mean_free_path_along_worst_axis_1e-16_ohm_m2": 45.6}, "ground_state": {"method": "r²SCAN", "program": "dft", "energy_above_hull_meV_per_atom": 30, "magnetic_order": "none"}, "notes_on_the_results": {"notes": ["The plasma frequency is 4.28 eV along b, 3.19 at 7° from [10−1] and 2.28 at 9° from [101], with a root mean square of 3.35. On their own k-mesh, these sums have 0.39 states per eV and atom at the Fermi level.", "The resistivity times λ is 14.8 × 10⁻¹⁶ Ω m² along b, 25.5 at 7° from [10−1] and 45.6 at 10° from [101], with a harmonic mean of 23.4."]}, "run_times": {"this_property": ["r²SCAN single point with band energies, 8 runs (9 atoms, 225 k-points): from 13 s (bands at 112 k-points) to 35 s (bands at 1,011 k-points) on 16 vCPUs (AMD EPYC), summing to 3.2 min.", "BoltzTraP2, band interpolation and Boltzmann transport, 4 runs (9 atoms, 5 bands): from 4 s (112 irreducible k-points) to 19 s (2,023 irreducible k-points) on 4 vCPUs (AMD EPYC), summing to 32 s.", "Together these used 53 vCPU-minutes."]}}